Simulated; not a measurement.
{"formula": "GeSi", "space_group": "Pmma", "property": "spin–orbit splittings at the band edges", "method": {"name": "r²SCAN with spin–orbit coupling", "program": "dft", "known_error": "In our tests on 11 semiconductors with no atom heavier than tellurium, r²SCAN's split-off energies were typically 5% under the measured ones (in Carrier and Wei, arXiv:cond-mat/0403409), while its gaps are usually too narrow, and its spin splittings have had only one test against measurement (Sakano et al., arXiv:1205.3005)."}, "notes": ["The bands, and so the gap, were made self-consistent with spin–orbit coupling, with no atom moved.", "The crystal has an inversion, which with time reversal keeps every level twofold, so no band's spins are split.", "Coordinates of k are in the reciprocal axes of the conventional cell."], "values": {"r²SCAN_gap_without_the_coupling_eV": 0.57, "r²SCAN_gap_with_the_coupling_eV": 0.53, "valence_top_at": "Γ", "conduction_bottom_at": "near k = (0.48, 0.5, 0)", "valence_split_off_energy_eV": 0.18, "valence_spin_splitting_meV": 0, "valence_spin_splitting_coefficient_α_eV_Å": 0, "conduction_spin_splitting_meV": 0, "conduction_spin_splitting_coefficient_α_eV_Å": 0}, "measured": ["Measured on Si0.5Ge0.5 (alloy, amorphous): optical gap 1.43 eV (film, hydrogenated a-Si,Ge:H, about 50 at.% Ge, magnetron sputtered, Tauc plot).", "Measured on Si0.5Ge0.5 (alloy, amorphous): optical gap 1.45 eV (film, hydrogenated a-Si,Ge:H, about 50 at.% Ge, glow discharge, Tauc plot)."], "structure": {"cell": {"a": 3.922, "b": 3.927, "c": 5.549}, "sites": [["Ge", "2e", 0.25, 0, 0.1306], ["Si", "2f", 0.25, 0.5, 0.38]], "relaxed_in": "r²SCAN", "starting_structure": "a calculated one from the Alexandria database"}, "ground_state": {"method": "r²SCAN", "program": "dft", "energy_above_hull_meV_per_atom": 10, "magnetic_order": "none"}, "notes_on_the_results": {"notes": ["Without the coupling, the valence edge at Γ has three levels within 126 meV. With it, the second pair of levels there lies 70 meV lower than the first, and the third 236 meV lower. That fits one threefold level which the crystal field has split, with a split-off energy of 179 meV, though the levels' orbitals weren't examined.", "Without the coupling, the conduction edge isn't a threefold level that lies clear of the other bands, so it gets no split-off energy.", "The remaining notes are on the crystal's structure and ground state.", "At its size, the gap in r²SCAN is typically 20 to 40% too narrow, by our tests, and can be under half the real one."]}, "run_times": {"this_property": ["r²SCAN+SOC single point with band energies (4 atoms, 200 k-points, with a search for the band edges over many further k-points): 5 s on 16 vCPUs (AMD EPYC)."]}}